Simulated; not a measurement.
{"formula": "BiNbF10", "space_group": "P-1", "property": "electric field gradients and quadrupole couplings", "method": {"name": "r²SCAN+rVV10", "program": "dft", "known_error": "In our tests on 74 crystals, 83 quadrupole couplings of various elements lay typically 10% from the measured ones, and within 25% four times in five, though small ones can be far off."}, "notes": ["The gradients are for atoms at rest. Vzz is the tensor's principal value of largest size. A coupling is the size of eQVzz/h, for the isotope's tabulated quadrupole moment Q (Stone, IAEA, INDC(NDS)-0833, 2021, and for Bi arXiv:2503.19488). A site's number counts its element's sites in the structure's order. The gradients are calculated with harder PAW data than usual, which can change the gradients at elements other than Bi by about a tenth.", "Spin–orbit coupling is left out, which can move the gradients at and beside Bi. In our tests it moved some heavy elements' by next to nothing, and Bi's in Bi₂Se₃ by over half.", "The remaining notes are on the crystal's structure and ground state.", "The gap of a halide in r²SCAN+rVV10 is typically 25 to 35% too narrow, by our tests."], "caution": "Some of these results are doubtful; see the notes after them.", "values": {"sites": {"Bi": {"Vzz_1e21_V_per_m2": -23.2, "asymmetry": 0.84, "Vzz_axis": "towards a neighbouring F", "isotope": "209Bi", "quadrupole_coupling_size_MHz": 236, "highest_NQR_line_MHz": 37.0}, "Nb": {"Vzz_1e21_V_per_m2": -13.5, "asymmetry": 0.39, "isotope": "93Nb", "quadrupole_coupling_size_MHz": 105, "highest_NQR_line_MHz": 17.3}, "F1": {"Vzz_1e21_V_per_m2": 4.02, "asymmetry": 0.29}, "F2": {"Vzz_1e21_V_per_m2": 22.3, "asymmetry": 0.03}, "F3": {"Vzz_1e21_V_per_m2": 21.4, "asymmetry": 0.02}, "F4": {"Vzz_1e21_V_per_m2": 16.4, "asymmetry": 0.17}, "F5": {"Vzz_1e21_V_per_m2": 20.3, "asymmetry": 0.04}, "F6": {"Vzz_1e21_V_per_m2": 20.5, "asymmetry": 0.04}, "F7": {"Vzz_1e21_V_per_m2": 16.1, "asymmetry": 0.17}, "F8": {"Vzz_1e21_V_per_m2": 5.39, "asymmetry": 0.37}, "F9": {"Vzz_1e21_V_per_m2": 5.47, "asymmetry": 0.37}, "F10": {"Vzz_1e21_V_per_m2": 3.88, "asymmetry": 0.42}}}, "structure": {"cell": {"a": 5.659, "b": 7.406, "c": 9.037, "alpha": 85.27, "beta": 71.77, "gamma": 79.63}, "sites": [["Bi", "2i", 0.0192, 0.2823, 0.3259], ["Nb", "2i", 0.3309, 0.1264, 0.7839], ["F", "2i", 0.0265, 0.2774, 0.8301], ["F", "2i", 0.0719, 0.8181, 0.4595], ["F", "2i", 0.136, 0.3265, 0.0988], ["F", "2i", 0.1503, 0.9262, 0.7245], ["F", "2i", 0.2998, 0.5485, 0.6529], ["F", "2i", 0.2164, 0.4535, 0.3689], ["F", "2i", 0.3449, 0.0781, 0.2814], ["F", "2i", 0.2742, 0.9777, 0.9635], ["F", "2i", 0.4215, 0.165, 0.5698], ["F", "2i", 0.5242, 0.2721, 0.8283]], "relaxed_in": "r²SCAN+rVV10", "starting_structure": "a guess, made by putting other elements into another crystal's structure, and relaxing or resizing it with learned potentials"}, "ground_state": {"method": "r²SCAN+rVV10", "program": "dft", "energy_above_hull_meV_per_atom": 10, "magnetic_order": "none"}, "notes_on_the_results": {"notes": ["By Löwdin's projections, Bi's p orbital along the axis of Vzz holds 0.45 electrons, and the two across it 0.45 each on average. These counts move charge from anions to cations, so they compare only between sites with like neighbours, and to about 0.03 electron. In our tests an imbalance of under 0.2 electron followed the gradient poorly.", "Where the asymmetry is near 1, Vzz's sign and axis say little.", "The remaining notes are on the crystal's structure and ground state.", "The crystal's relaxation moved far from the starting structure."]}, "run_times": {"this_property": ["r²SCAN+rVV10 single point with electric field gradients (24 atoms, 112 k-points, 800 eV cutoff): 56 s on 16 vCPUs (AMD EPYC).", "r²SCAN+rVV10 single point (24 atoms, 112 k-points): 28 s on 16 vCPUs (AMD EPYC).", "Together these used 22 vCPU-minutes."]}}